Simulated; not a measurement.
{"formula": "Rb3GeS3", "space_group": "C2/m", "property": "band gap", "method": {"name": "HSE06, without phonons or spin–orbit coupling, but for the values that name the coupling", "program": "dft", "known_error": "In our tests on 150 semiconductors to which it gave 1 to 4 eV, HSE06 missed the measured gap by 0.3 eV on average, and was up to about 1 eV too narrow in ionic ones."}, "notes": ["HSE06's band edges were sought on its k-mesh, at points where the ground state's bands lie at or near their edges, and where its own levels pointed to a narrower gap. So a place that symmetry doesn't fix is usually taken from those bands, and is only rough.", "Coordinates of k are in the reciprocal axes of the conventional cell."], "structure": {"cell": {"a": 8.951, "b": 12.736, "c": 8.339, "beta": 115.68}, "sites": [["Rb", "4e", 0.25, 0.25, 0], ["Rb", "4h", 0, 0.1684, 0.5], ["Rb", "4i", 0.2788, 0, 0.3152], ["Ge", "4i", 0.3842, 0, 0.8473], ["S", "4i", 0.1398, 0, 0.8606], ["S", "8j", 0.0953, 0.3568, 0.2957]], "relaxed_in": "r²SCAN+rVV10", "starting_structure": "a calculated one, made by putting other elements into a structure from the Materials Project or the Crystallography Open Database and relaxing it with the learned potential PET-OMat"}, "values": {"band_gap_eV": 3.35, "gap_type": "indirect", "valence_top_at": "near k = (0.25, 1, −0.05)", "conduction_bottom_at": "near k = (0.29, 0, 0.33)", "least_direct_gap_eV": 3.41, "least_direct_gap_at": "near k = (0.31, 0, 0.3)", "band_gap_with_spin_orbit_eV": 3.35}, "ground_state": {"method": "r²SCAN+rVV10", "program": "dft", "energy_above_hull_meV_per_atom": 0, "band_gap_eV": 2.73, "magnetic_order": "none"}, "notes_on_the_results": {"notes": ["Spin–orbit coupling doesn't change the gap in r²SCAN on this structure, and so is taken not to change HSE06's."]}, "run_times": {"this_property": ["HSE06 single point with band energies (14 atoms, 3×3×3 k-mesh, bands at 8 k-points): 29 s on 16 vCPUs (Intel Xeon).", "r²SCAN single point, 2 runs (14 atoms): 10 s (3×3×3 k-mesh) and 32 s (84 k-points) on 4 vCPUs (Intel Xeon).", "r²SCAN single point with band energies, 2 runs (14 atoms, 3×3×3 k-mesh): 7 s (bands at 30 k-points) and 12 s (bands at 76 k-points) on 16 vCPUs.", "r²SCAN single point with band energies (14 atoms, 3×3×3 k-mesh, bands at 20 k-points): 23 s on 4 vCPUs (Intel Xeon).", "r²SCAN+SOC single point with band energies (14 atoms, 3×3×3 k-mesh, with a search for the band edges over many further k-points): 34 s on 16 vCPUs (Intel Xeon).", "Together these used 26 vCPU-minutes.", "Of these, the runs added for a study of the band edges with spin–orbit coupling (methods run: r²SCAN, r²SCAN+SOC) used 18 vCPU-minutes.", "A calculation may also rest on runs that weren't added for it."]}}